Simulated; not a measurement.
{"formula": "Ag2Ga2SeS3", "space_group": "C2", "property": "Raman spectrum", "method": {"name": "harmonic modes at Γ, from force constants, Born charges and Raman tensors by perturbation theory in r²SCAN, with Placzek's formula for a powder's areas at 532 nm and 300 K, off resonance", "program": "The DFT code, with our own scripts for the modes, their symmetries and their areas", "known_error": "In our tests on 40 insulators, half of 110 measured Raman lines were met within 1.4%, and nine in ten within 7%; the line of largest area was the one that is measured strongest in 8 of 10 crystals (whose spectra we took from memory), and no efficiency was set against a measured one."}, "notes": ["Strongest means of largest area. Widths aren't calculated, and a narrow line may stand taller.", "Only a few kinds of bond are examined in naming a mode's motion, so it may also stretch others.", "The remaining notes are on the crystal's structure and ground state.", "r²SCAN puts Cu's and Ag's filled d levels too high, so such a compound's gap is typically 0.6 to 1.1 eV too narrow, and can close."], "caution": "Some of these results are doubtful; see the notes after them.", "values": {"lines_allowed_by_symmetry": 21, "strongest_line_cm-1": 229, "strongest_line_percent_of_area": 29, "strongest_line_efficiency_1e-9_per_cm_per_sr": 1400, "total_efficiency_1e-9_per_cm_per_sr": 4900, "lines": [{"frequency_cm-1": 26, "symmetry": "B", "area_percent_of_strongest": null, "kinetic_energy_and_motion": "Ag 77%"}, {"frequency_cm-1": 38, "symmetry": "A", "area_percent_of_strongest": null, "kinetic_energy_and_motion": "Ag 79%"}, {"frequency_cm-1": 56, "symmetry": "A", "area_percent_of_strongest": 1, "kinetic_energy_and_motion": "Ag 91%"}, {"frequency_cm-1": 62, "symmetry": "B", "area_percent_of_strongest": 25, "kinetic_energy_and_motion": "Ag 51%, Ga 34%"}, {"frequency_cm-1": 92, "symmetry": "B", "area_percent_of_strongest": 3, "kinetic_energy_and_motion": "Ag 40%, Ga 39%"}, {"frequency_cm-1": 92, "symmetry": "A", "area_percent_of_strongest": 5, "kinetic_energy_and_motion": "Ag 48%, Ga 39%"}, {"frequency_cm-1": 139, "symmetry": "A", "area_percent_of_strongest": 10, "kinetic_energy_and_motion": "Ga 47%, Se 29%, Ag 18%"}, {"frequency_cm-1": 150, "symmetry": "B", "area_percent_of_strongest": 19, "kinetic_energy_and_motion": "Se 72%, Ag 18%"}, {"frequency_cm-1": 156, "symmetry": "B", "area_percent_of_strongest": 7, "kinetic_energy_and_motion": "Ga 57%, Ag 21%, S 18%"}, {"frequency_cm-1": 182, "symmetry": "A", "area_percent_of_strongest": 8, "kinetic_energy_and_motion": "Ga 67%, S 17%"}, {"frequency_cm-1": 211, "symmetry": "B", "area_percent_of_strongest": 25, "kinetic_energy_and_motion": "S 78%"}, {"frequency_cm-1": 215, "symmetry": "A", "area_percent_of_strongest": 24, "kinetic_energy_and_motion": "S 84%"}, {"frequency_cm-1": 229, "symmetry": "A", "area_percent_of_strongest": 100, "kinetic_energy_and_motion": "Ga 46%, Se 37%, S 16%; stretches Ga–Se"}, {"frequency_cm-1": 235, "symmetry": "B", "area_percent_of_strongest": 8, "kinetic_energy_and_motion": "S 96%"}, {"frequency_cm-1": 244, "symmetry": "B", "area_percent_of_strongest": 4, "kinetic_energy_and_motion": "Se 60%, Ga 31%; stretches Ga–Se"}, {"frequency_cm-1": 296, "symmetry": "A", "area_percent_of_strongest": 89, "kinetic_energy_and_motion": "S 77%, Ga 21%; stretches Ga–S"}, {"frequency_cm-1": 313, "symmetry": "B", "area_percent_of_strongest": 4, "kinetic_energy_and_motion": "S 64%, Ga 35%; stretches Ga–S"}, {"frequency_cm-1": 320, "symmetry": "A", "area_percent_of_strongest": 4, "kinetic_energy_and_motion": "S 75%, Ga 25%; stretches Ga–S"}, {"frequency_cm-1": 349, "symmetry": "A", "area_percent_of_strongest": 2, "kinetic_energy_and_motion": "S 82%, Ga 18%; stretches Ga–S"}, {"frequency_cm-1": 349, "symmetry": "B", "area_percent_of_strongest": 2, "kinetic_energy_and_motion": "S 87%; stretches Ga–S"}, {"frequency_cm-1": 353, "symmetry": "B", "area_percent_of_strongest": 1, "kinetic_energy_and_motion": "S 88%; stretches Ga–S"}], "optical_modes_by_where_symmetry_allows_them": {"Raman and infrared": "10A + 11B"}, "mean_electronic_permittivity": 6.58}, "structure": {"cell": {"a": 11.988, "b": 5.763, "c": 5.877, "beta": 118.54}, "sites": [["Ag", "4c", 0.135, 0, 0.871], ["Ga", "4c", 0.126, 0.4825, 0.3803], ["Se", "2a", 0, 0.7101, 0], ["S", "2b", 0, 0.2732, 0.5], ["S", "4c", 0.249, 0.2322, 0.2919]], "relaxed_in": "r²SCAN", "starting_structure": "a calculated one from the Materials Project"}, "ground_state": {"method": "r²SCAN", "program": "dft", "energy_above_hull_meV_per_atom": 3, "magnetic_order": "none"}, "notes_on_the_results": {"notes": ["Its lines under 50 cm⁻¹ aren't counted among the strongest, in the shares or in the efficiencies. They lie close to the laser's own line, and their areas go nearly as the inverse square of an unsure frequency. As calculated, and in percent of the strongest line above 50 cm⁻¹, those areas are 4 at 26 and under 1 at 38 cm⁻¹.", "The line at 296 cm⁻¹ is 89% as strong as the strongest, so a small error could make them change places.", "In the vibration at 229 cm⁻¹, with the largest move of an atom taken as 0.1 Å, the first-order changes of length include +0.14 Å for Ga–Se (2.40 Å long), −0.05 to −0.03 Å for Ag–S (2.55 to 2.56 Å long) and −0.06 Å for Ag–Se (2.68 Å long).", "For the three strongest lines above 50 cm⁻¹, the sites with at least 15% of the kinetic energy are: Ga (46%) and Se (37%) in the A line at 229 cm⁻¹; S2 (47%), S1 (30%) and Ga (21%) in the A line at 296 cm⁻¹; S2 (51%) and S1 (27%) in the B line at 211 cm⁻¹. An element's sites are numbered in the structure's order.", "With a least direct gap of only 1.39 eV in r²SCAN, the Raman strengths are rough, and in our test a gap of 1.2 eV gave ZnO the wrong strongest line. They grow fast as a gap narrows, so any error in the gap shows in them, and a laser of 2.33 eV that is near the real gap, or above it, gives other strengths, by resonance.", "Polar modes are given at their transverse frequencies, with only the Raman area that is scattered within about 15 cm⁻¹ of those. Their longitudinal and oblique waves scatter at other frequencies, up to 381 cm⁻¹, and are left out of the lines, the total and the shares.", "A separate calculation of its harmonic spectrum, by frozen waves, found no imaginary mode at its own wavevectors."]}, "run_times": {"this_property": ["r²SCAN DFPT Γ-point phonons, permittivity and Born charges with their ground state (8 atoms, 128 k-points, 726-point k-mesh for the density and further k-points of its own for the field's response): 2.3 min on 16 vCPUs (AMD EPYC).", "r²SCAN DFPT Raman tensors and χ⁽²⁾ with their ground state (8 atoms, 4×4×4 k-mesh, 8×8×8 k-mesh for the density and further k-points of its own for the field's response): 11 min on 16 vCPUs (AMD EPYC).", "Together these used 3.5 vCPU-hours."]}}